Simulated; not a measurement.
{"formula": "ZrTi3In2N2", "space_group": "P3m1", "property": "optical response and colour of a metal", "method": {"name": "r²SCAN", "program": "dft", "known_error": "In our tests on 21 metals, its reflectance near 633 nm missed the measured one by 4 percentage points in the median, but by 19 to 28 in copper, TiN and AuAl₂, and in an earlier test by 38 in VN."}, "notes": ["The spectrum is that of independent particles, without local fields or spin–orbit coupling. The free electrons' damping isn't calculated, but taken as 0.1 eV. The transitions between bands are smeared by 0.1 eV, and their lifetimes, which would smooth peaks and dips, are left out.", "A reflectance is a flat surface's at normal incidence, and the colour is that of its mirror reflection in daylight. They and ε are means over polarisations. The film is free-standing and has that mean ε, and the sunlight is AM1.5G. The sphere is far smaller than the wavelength, and a value for a range is a mean over photon energy.", "The lowest plasmon is taken as the first energy at which ε₁ rises through zero with an ε₂ under 2, or under 5 if that zero is sharp. The strongest peak of energy loss can lie far higher. Over 8 eV ε₁ often grazes zero, so the plasmon can be many eV wide, and another zero could have counted. Its energy hasn't been tested against measurement."], "structure": {"cell": {"a": 3.129, "c": 14.26}, "sites": [["Zr", "1a", 0, 0, 0], ["Ti", "1a", 0, 0, 0.3456], ["Ti", "1b", "1/3", "2/3", 0.4963], ["Ti", "1b", "1/3", "2/3", 0.8295], ["In", "1a", 0, 0, 0.663], ["In", "1b", "1/3", "2/3", 0.1788], ["N", "1c", "2/3", "1/3", 0.4208], ["N", "1c", "2/3", "1/3", 0.9025]], "relaxed_in": "r²SCAN", "starting_structure": "a calculated one, made by putting other elements into a structure from the Materials Project or the Crystallography Open Database and relaxing it with the learned potential PET-OMat"}, "values": {"unscreened_plasma_energy_of_free_electrons_eV": 3.0, "least_unscreened_plasma_energy_over_polarisations_eV": 2.27, "polarisation_of_plasmon_and_onset": "across c", "lowest_plasmon_eV": 14.37, "interband_onset_eV": null, "reflectance_percent": {"450 nm": 49, "550 nm": 53, "633 nm": 54, "650 nm": 54}, "permittivity_at_633_nm": {"ε1": 1.6, "ε2": 22}, "interband_ε2": {"0.5 eV": 45, "0.75 eV": 35, "1 eV": 29, "1.25 eV": 28, "1.5 eV": 27, "2 eV": 22, "3 eV": 12, "5 eV": 11}, "colour_CIELAB": {"L*": 78, "a*": 0, "b*": 4, "C*": 4}, "sunlight_absorbed_by_an_opaque_piece_percent": 45, "daylight_through_a_10_nm_film_percent": 23, "width_of_hyperbolic_range_eV": 0.0, "absorption_of_a_small_sphere_in_water_um2_per_um3": {"400 to 700 nm": 15, "700 to 1350 nm": 4.6}, "mean_interband_ε2_from_800_to_2500_nm": 32}, "ground_state": {"method": "r²SCAN", "program": "dft", "energy_above_hull_meV_per_atom": 20, "magnetic_order": "none"}, "notes_on_the_results": {"notes": ["The free electrons' plasma energy is 3.00 eV (3.3 across c and 2.3 along c). The plasmon is given for light polarised across c, where the crystal conducts best. That polarisation's ε₁ first rises through zero at 0.70 eV, but with an ε₂ of 45 that is too damped to count as a plasmon. The lowest zero that is sharp, or has little loss, is the plasmon at 14.37 eV.", "Up to 8 eV, the mean ε₂ of the transitions between bands has a local peak of 13 at 4.6 eV. For light polarised across c, the ε₂ of the transitions between bands is already over 1 at 0.3 eV, the lowest energy that is looked at, so no onset is given. A clear window, in which it stays under 1 just above the plasmon, is looked for only where the plasmon lies under 5 eV.", "At 633 nm, depending on the polarisation, it reflects 56% across c and 51% along c, a contrast of 5 points.", "The absorption of a small sphere of it in water has no strong, clear peak between 0.5 and 5 eV, but rises to 48 μm² per μm³ by 5 eV. The sphere's plasmon needs ε₁ near −3.5 and a small ε₂.", "From 2.05 eV to 3.04 eV, ε₁ is negative for one polarisation and positive for another, and that is the widest of several such stretches. But to count as hyperbolic it has to be larger in size than ε₂ in both, and no such range is 0.05 eV wide. Within that stretch it comes nearest at 2.80 eV, where ε is −2.0 + 14i across c and 2.1 + 14i along c."]}, "run_times": {"this_property": ["r²SCAN single point with independent-particle optics (8 atoms, 576 k-points, 102 bands, k·p interpolation between the k-points): 77 s on 4 vCPUs (AMD EPYC)."]}}